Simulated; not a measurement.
{"property": "adsorption energy", "adsorbate": "ZrCl4", "adsorbate_name": "zirconium tetrachloride", "adsorbate_formula": "Cl4Zr", "surface": "bare RuAl(110)", "series": ["Adsorption of compounds of Zr on bare RuAl(110), changing the ligands", "Adsorption of the compounds MCl4 on bare RuAl(110), changing the central atom M", "Adsorption of ZrCl4 on bare silicides and aluminides, changing the compound"], "definition": "The energy of the slab with one adsorbate, less those of the relaxed clean slab and the free adsorbate, so that a negative one means binding. It has no zero-point, thermal or spin–orbit term.", "method": "Plane-wave PAW DFT, with a dipole correction and Gaussian smearing of 0.2 eV, extrapolated to none. r²SCAN+rVV10 relaxed the slabs at a cutoff of 570 eV with a shifted 2×2 mesh, and their energies are single points with a Γ-centred 3×3 mesh. rev-vdW-DF2 and vdW-DF2 each relaxed the lowest structure and its references again, with no search of its own (so a looser form may be lower in it) and with the slab scaled to its own lattice, at 510 eV (570 for vdW-DF2). The free adsorbate is in a box, at Γ with 0.01 eV of smearing. The DFT code's cutoffs are the middle of a smooth edge, and its single points have its search for lower electronic states. The slab's runs have no spin, though r²SCAN+rVV10 would lower the clean one's free energy at this smearing by 0.04 eV by making it magnetic, which is probably an artefact.", "slab": "The slab was cut from the bulk crystal, with 4 atomic layers. The lowest 2 are held at the bulk's places. Its cell has 32 Ru and 32 Al, and one adsorbate on one side, which is 1.00 per nm².", "search": "The learned potential PET-MAD with D3 and another learned potential proposed poses from 208 starts and 48 further moves. DFT took a few steps in 10 trials, and went on to relax 3. The search was for the whole molecule, and didn't look for its reactions, whose products may lie much lower. Starts were put in contact, so a barrier may lie between the gas and a structure here.", "known_errors": "Against 16 measured energies of NH₃ and small organic molecules on Cu, Ag, Au and Pt, r²SCAN+rVV10 failed our check. It missed them by 0.22 eV on average (31% of their mean), always binding too strongly, and changes between like cases by 0.22 eV (42%). The other methods' errors in the energies were 11% in rev-vdW-DF2, 34% in vdW-DF2 and 55% in RPBE (4 cases). None of those adsorbates had Cl or Zr. Against the RPA on its own structures, on Cu, Ru, Mo and TiN, r²SCAN+rVV10 bound molecules more strongly by 0.42 eV on average (44%, in 38 cases), and atoms and radicals by 0.45 eV (12%, in 17). rev-vdW-DF2 did so by 21% and 13%. In 70 random cases, two searches that were at least as thorough as this one differed by over 0.05 eV in five (by up to 1.2 eV, or about 50%), and in a sixth only one of them found a minimum with the molecule whole. So a lower structure is missed in a few per cent or more. In 25 cases, 1.3 to 2 times the area moved the energy by 0.02 eV on average (1%), and 0.19 at most. On ten metallic faces two more held layers moved CO's and O's energies by 0.06 eV on average (2%), and by 0.13 at most.", "adsorption_energy_eV": {"r²SCAN+rVV10": -2.91, "rev-vdW-DF2": -2.59, "vdW-DF2": -1.47}, "agreement": "The 3 functionals agree on the sign. They span 1.44 eV, or 49% of r²SCAN+rVV10's value.", "log10_of_the_desorption_rate_per_s": {"about": "Only an estimate, which takes the binding energy for the barrier. Its prefactor of 1e16 per second is assumed, and could be off by two or three powers of ten. Each 0.1 eV of error in the energy is about another, and r²SCAN+rVV10 mostly binds too strongly, so the true rate is probably higher, and may lie outside the range. A reaction may come first.", "150 °C": {"r²SCAN+rVV10": -19, "range_over_the_functionals": [-19, -2]}, "300 °C": {"r²SCAN+rVV10": -10, "range_over_the_functionals": [-10, 3]}}, "in_r²SCAN+rVV10": {"geometry": {"about": "A bond here is a distance within 0.4 Å of the sum of two covalent radii, or 0.3 Å with H.", "binding": "Its Zr is bonded to 1 Ru of the surface; 4 of its Cl are each bonded to 1 Ru of the surface.", "bonds_to_the_surface": {"adsorbate Zr (which had bonds to 4 Cl) to surface Ru": {"ang": [2.31], "bond_index_ICOBI": [1.41]}, "adsorbate Cl (which had bonds to 1 Zr) to surface Ru": {"ang": [2.52, 2.52, 2.79, 2.8], "bond_index_ICOBI": [0.25, 0.25, 0.14, 0.13]}}, "height_of_its_lowest_Zr_over_the_outermost_Al_and_Ru_ang": 2.1, "its_most_changed_bonds_free_and_adsorbed_ang": {"Zr–Cl": [[2.323, 2.647], [2.323, 2.646], [2.323, 2.524], [2.324, 2.525]]}, "largest_move_in_the_slab_but_for_H_ang": {"Ru": 0.21}, "shortest_distance_to_its_periodic_images_ang": 6.6}, "parts_of_the_energy_eV": {"straining_the_slab": 0.34, "straining_the_adsorbate": 3.34, "joining_the_two_in_those_shapes": -6.59}, "rVV10's_term_within_the_whole_eV": -0.73, "bader_charges_e": {"net_on_the_adsorbate's_atoms": -0.77, "at_its_closest_bonds_before_and_after": {"adsorbate Zr (which had bonds to 4 Cl)": [2.35, 1.93], "adsorbate Cl (which had bonds to 1 Zr)": [-0.59, -0.63], "surface Ru": [-1.84, -2.15]}}, "dipole_of_the_free_adsorbate_debye": 0.01, "work_function_clean_and_covered_eV": [4.82, 4.95], "d_band_centre_of_the_clean_site_from_the_fermi_level_eV": {"Ru": -0.92}, "vibrations": {"about": "Harmonic and unscaled. The slab is fixed but for atoms bonded to the adsorbate (unless 6.5 or more times as heavy as their partner), so some modes are partly the slab's. The zero-point change is with all of it fixed. The adsorbed list has only modes with over 12% of their kinetic energy on the adsorbate. Modes against the surface are rough, and those under 100 cm⁻¹ aren't listed.", "free_per_cm": [425, 423, 422, 373, 105, 104, 104], "adsorbed_per_cm": [288, 284, 259, 220, 212, 200, 189, 181, 143, 123, 119, 112, 105], "change_of_zero_point_energy_on_adsorption_eV": 0.0}, "other_relaxed_structures": [{"binding": "Its Zr is bonded to 1 Al of the surface; 4 of its Cl are each bonded to 1 Ru of the surface.", "closest_bonds": ["adsorbate Zr (which had bonds to 4 Cl) to surface Al, 2.59 Å", "adsorbate Cl (which had bonds to 1 Zr) to surface Ru, 2.47 Å"], "energy_from_the_same_zero_eV": -2.89}], "structure": {"about": "In Å, from the slab's nearest atom, with z along the outward normal.", "cell_ang": [[11.907, 0.0, 0.0], [-5.954, 8.42, 0.0], [0.0, 0.0, 27.0]], "adsorbate": ["Zr -0.01 0.00 2.31", "Cl -2.47 0.06 2.83", "Cl -0.09 -2.63 2.56", "Cl 0.06 2.63 2.56", "Cl 2.46 -0.06 2.84"], "nearest_atoms_of_the_slab": ["Ru 0.00 0.00 0.00", "Ru -2.93 0.00 0.35", "Ru 2.92 0.00 0.35", "Ru -0.01 4.24 0.27", "Ru 0.00 -4.25 0.27", "Al -1.51 -2.13 0.18", "Al 1.51 2.13 0.18", "Al -1.52 2.13 0.16", "Al 1.52 -2.13 0.16", "Al -4.46 2.08 0.21", "Al 4.46 -2.08 0.21"]}}, "as_the_other_functionals_relaxed_it": {"rev-vdW-DF2": {"lattice_longer_by_percent": 0.5, "binding": "Its Zr is bonded to 1 Ru of the surface; 2 of its Cl are each bonded to 1 Ru of the surface.", "bond_from_its_Zr_to_Ru_ang": 2.33}, "vdW-DF2": {"lattice_longer_by_percent": 2.7, "binding": "Its Zr is bonded to 1 Ru of the surface; 2 of its Cl are each bonded to 1 Ru of the surface.", "bond_from_its_Zr_to_Ru_ang": 2.53}}, "orbital_levels_from_the_vacuum_eV": {"about": "An empty level within 1.2 eV of the vacuum is left out.", "r²SCAN+rVV10": {"free_adsorbate": {"highest_filled": -8.67, "lowest_empty": -3.37}}}, "runs_below": "They are those on the slab with its adsorbate, and any that ran out of memory. The references' had like inputs, and are left out with their warnings. The first steps were stopped after six on purpose, which the DFT code can call a failure.", "run_times": ["relaxations with a learned potential, and not DFT (69 atoms): 20 s on one shared H100.", "search for poses with the learned potential PET-MAD-S 1.6.0 and D3 (69 atoms): 626 s on 16 vCPUs (AMD EPYC).", "r²SCAN+rVV10 first steps from several poses in the DFT code, 3 runs (69 atoms): 339 to 445 s each on 8 vCPUs (AMD EPYC, Intel Xeon).", "r²SCAN+rVV10 relaxation, 2 runs (69 atoms): 57 to 141 s each on 8 vCPUs (AMD EPYC).", "r²SCAN+rVV10 forces at displaced structures, for vibrations, in the DFT code (69 atoms): 2,347 s on 8 vCPUs (AMD EPYC).", "r²SCAN+rVV10 single point, 2 runs (69 atoms): 381 to 496 s each on 8 vCPUs (AMD EPYC, Intel Xeon).", "rev-vdW-DF2 relaxation (69 atoms): 148 s on 8 vCPUs (Intel Xeon).", "rev-vdW-DF2 single point (69 atoms): 53 s on 8 vCPUs (AMD EPYC).", "vdW-DF2 relaxation (69 atoms): 148 s on 8 vCPUs (AMD EPYC).", "vdW-DF2 single point (69 atoms): 203 s on 8 vCPUs (Intel Xeon)."]}